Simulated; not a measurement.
{"what": "The passage of one Sc atom through monolayer 1H-WSe₂ with two neighbouring empty Se columns.", "series": ["Metals through monolayer 1H-WSe₂ with two neighbouring empty Se columns (the metal changes)", "Sc through openings in monolayer 1H-WSe₂ (the opening changes)"], "method": "Plane-wave PAW DFT in our DFT code, with a smooth cutoff about 450 eV, Gaussian smearing of 0.01 eV, a dipole correction and a search for lower electronic states at each minimum and top. Structures, and every value that names no other method, are from r²SCAN+rVV10 on Γ alone, at its own lattice constant. The values of HSE06+rVV10, rev-vdW-DF2, RPBE are single points at those structures, and not their own minima or saddles. HSE06's rVV10 has our DFT code's own fitted damping. RPBE has no dispersion. Each value under energies includes the change that r²SCAN+rVV10 gave on a Γ-centred 3×3 k-mesh. The periodic cell is neutral, with one guest, and the sheet free-standing, with no substrate, metal film or field. Energies are static, with no zero-point or thermal terms, and with collinear spin and no spin–orbit coupling.", "search": "The learned potential PET-MAD-S 1.6 proposed the structures: it dropped the atom on up to ten spots of each face (or of one, where they're alike) and put it at 16 random places in the sheet, all within 3.1 Å of the defect's middle, and relaxed 13 ways through, of which 1 had its minima relaxed in DFT. The minima and tops given here were then relaxed in r²SCAN+rVV10, with every atom free and the cell fixed, the tops by a climbing elastic band. The atom was also dropped into the widest channel in r²SCAN+rVV10 itself. The path is the lowest over all those hops, which may be joined through copies by symmetry. Hops that looked far lower than the highest weren't climbed. No path was tried on which the atom stays behind in place of one of the sheet's, so a lower route may exist.", "lab_check": "The barriers are unchecked, as we found no measured one for a metal's passage through a known opening. Against related measurements, mostly on supported sheets or bulk crystals, r²SCAN+rVV10 missed two of our marks. Taking a top under the free atom's energy plus 0.3 eV as passable, it gave 4 of 5 reported outcomes (3 of them inferred with DFT's help), but not the only one that was blocked, Au at bilayer silica. For K on graphene it gave a binding 46% (0.46 eV) stronger, and a height just over 7% lower, than those on graphite, against marks of 25% and 7%. It met our marks on 6 bond lengths in graphene's holes (1.2% off on average; 4 are EXAFS fits of N-doped carbon powders) and on adatoms' sites and magnetism (5 of 6 right, but not Co's site).", "known_errors": "The search can miss a lower path or minimum. A second one, with other random starts and twice the effort, moved 5 of 58 random cases' barriers by over 0.1 eV: one down by 0.4 eV (53%), and four up by 8 to 14%. Another learned potential led DFT to a barrier over 0.1 eV lower in 2 of 27 (by 4 to 5%), and to such a deeper minimum in 1 of 28 (by 7% of its binding). Cells about twice as large moved 10 barriers by 0.05 eV on average (1.5% of their mean, but 45% of the smallest), and their binding energies by up to 7%, though the cases that depend most on the k-mesh weren't among them. In 4 cases VASP, on the same structures, differed by up to 0.02 eV in the barrier (at most 8%) and up to 0.13 eV in the binding energy (29% of that one).", "definitions": "A minimum counts if the guest has pulled none of the sheet's atoms from its place and lies within 3.9 Å of the defect's axis, or else only where no other was found. A landing is the lowest such one that an atom dropped from that side relaxed into, which can lie within the sheet, or at which the proposed paths stopped at over 2.2 Å from the middle on that side, if the way from there has the same top. A barrier is the path's top over that landing, so it leaves out the energy to get away again afterwards. The binding energy is the free atom's and the empty sheet's, less that of the deepest minimum that counts, which needn't lie on the path. A height is over the sheet's middle plane, as that lies about the atom. The solid metal is hcp Sc.", "empty_sheet": {"cell": "W27Se50", "unstrained_lattice_constant_A": 3.299, "faces_are_alike": true, "widest_straight_channel_radius_to_the_nuclei_A": 1.65, "cell_moment_muB": {"r²SCAN+rVV10": 0.0, "HSE06+rVV10": 0.0, "rev-vdW-DF2": 0.0, "RPBE": 0.0}, "highest_filled_and_lowest_empty_level_from_the_upper_vacuum_eV": {"r²SCAN+rVV10": [-5.37, -4.51], "HSE06+rVV10": [-5.61, -4.37]}, "about": "This is the lowest form that was found from starts near the plain cut. One whose atoms have hopped to other sites could be lower.", "largest_move_as_the_opening_relaxed_A": 0.38}, "free_atom_moment_muB": {"r²SCAN+rVV10": 1.0, "HSE06+rVV10": 1.0, "rev-vdW-DF2": 1.0, "RPBE": 1.0}, "outcome": "In r²SCAN+rVV10 the opening holds the atom 3.8 eV more tightly than the perfect sheet does, so getting away costs more than passing. In its deepest minimum the guest has opened a bond of the sheet, and pushed one Se 1.6 Å from its site. That minimum still counts, as each atom keeps at least half of its bonds.", "energies": {"barrier_from_above_eV": {"r²SCAN+rVV10": 1.02, "HSE06+rVV10": 0.99, "rev-vdW-DF2": 1.13, "RPBE": 1.27}, "binding_energy_eV": {"r²SCAN+rVV10": 5.39, "HSE06+rVV10": 5.19, "rev-vdW-DF2": 4.98, "RPBE": 4.22}, "top_over_the_free_atom_eV": {"r²SCAN+rVV10": -4.28, "HSE06+rVV10": -4.2, "rev-vdW-DF2": -3.75, "RPBE": -2.93}, "top_over_the_deepest_minimum_eV": {"r²SCAN+rVV10": 1.11, "HSE06+rVV10": 0.99, "rev-vdW-DF2": 1.23, "RPBE": 1.28}, "deepest_minimum_over_the_solid_metal_eV": {"r²SCAN+rVV10": -1.19}, "top_over_the_solid_metal_eV": {"r²SCAN+rVV10": -0.08}, "deepest_minimum_over_an_adatom_on_the_perfect_sheet_eV": {"r²SCAN+rVV10": -3.81, "HSE06+rVV10": -4.01, "rev-vdW-DF2": -3.49, "RPBE": -3.31}, "top_over_an_adatom_on_the_perfect_sheet_eV": {"r²SCAN+rVV10": -2.7, "HSE06+rVV10": -3.02, "rev-vdW-DF2": -2.26, "RPBE": -2.03}}, "agreement": {"barrier_from_above": "The 4 functionals span 0.28 eV (27% of r²SCAN+rVV10's value), and agree on the sign.", "binding_energy": "The 4 functionals span 1.17 eV (22% of r²SCAN+rVV10's value), and agree on the sign.", "top_over_the_free_atom": "The 4 functionals span 1.35 eV (32% of r²SCAN+rVV10's value), and agree on the sign."}, "rates": {"about": "log₁₀ of the passages a second of an atom at the upper landing, by Arrhenius's law with an assumed, and not calculated, attempt frequency of 10¹³ per second. It leaves out getting away on the far side, and the atom's leaving by easier ways.", "at_100_C": {"r²SCAN+rVV10": -0.8, "HSE06+rVV10": -0.4, "rev-vdW-DF2": -2.3, "RPBE": -4.2, "spread_in_decades": 3.8}, "at_400_C": {"r²SCAN+rVV10": 5.4, "HSE06+rVV10": 5.6, "rev-vdW-DF2": 4.5, "RPBE": 3.5, "spread_in_decades": 2.1}}, "landing_from_above": {"height_A": 2.09, "nearest_neighbours_A": {"W": [2.69, 2.77, 3.18], "Se": [2.7, 2.75]}, "guest_hirshfeld_moment_muB": 0.06, "guest_bader_charge_e": 1.46, "sheet_bonds_opened": ["Se–W from 2.67 to 4.14 Å"], "sheet_bonds_made": ["Se–W from 3.69 to 2.52 Å"], "largest_move_of_a_sheet_atom_A": 1.4, "cell_moment_muB": {"r²SCAN+rVV10": 1.0, "HSE06+rVV10": 1.0, "rev-vdW-DF2": 1.0, "RPBE": 1.0}, "highest_filled_and_lowest_empty_level_from_the_upper_vacuum_eV": {"r²SCAN+rVV10": [-4.57, -4.05], "HSE06+rVV10": [-4.87, -3.93]}}, "deepest_minimum": {"height_A": 2.04, "nearest_neighbours_A": {"Se": [2.58, 2.58, 2.67], "W": [2.79, 2.94, 2.96, 3.52]}, "guest_hirshfeld_moment_muB": 0.06, "guest_bader_charge_e": 1.54, "sheet_bonds_opened": ["W–W from 2.80 to 3.38 Å", "W–W from 2.80 to 3.31 Å", "W–W from 2.75 to 4.04 Å", "Se–W from 2.67 to 4.18 Å", "Se–W from 2.67 to 4.06 Å"], "sheet_bonds_made": ["Se–W from 3.69 to 2.65 Å", "Se–W from 3.69 to 2.56 Å"], "largest_move_of_a_sheet_atom_A": 1.57, "cell_moment_muB": {"r²SCAN+rVV10": 1.0, "HSE06+rVV10": 1.0, "rev-vdW-DF2": 1.0, "RPBE": 1.0}, "highest_filled_and_lowest_empty_level_from_the_upper_vacuum_eV": {"r²SCAN+rVV10": [-4.47, -4.2], "HSE06+rVV10": [-4.68, -4.11]}}, "top_of_the_path": {"height_A": -0.46, "nearest_neighbours_A": {"W": [2.49, 2.56, 3.0, 3.18], "Se": [2.73, 2.81, 3.04]}, "guest_hirshfeld_moment_muB": 0.38, "guest_bader_charge_e": 1.42, "sheet_bonds_opened": ["Se–W from 2.67 to 4.75 Å", "Se–W from 2.67 to 5.06 Å"], "sheet_bonds_made": ["Se–W from 3.69 to 2.55 Å", "Se–W from 3.69 to 2.54 Å"], "largest_move_of_a_sheet_atom_A": 1.81, "cell_moment_muB": {"r²SCAN+rVV10": 1.0, "HSE06+rVV10": 1.0, "rev-vdW-DF2": 1.0, "RPBE": 1.0}, "about_the_moments": "On the finer k-mesh r²SCAN+rVV10 gives the cell 3.0 μB, so these moments, and the splitting of any levels, come partly from the coarser one.", "highest_filled_and_lowest_empty_level_from_the_upper_vacuum_eV": {"r²SCAN+rVV10": [-4.79, -4.47], "HSE06+rVV10": [-5.06, -4.33]}, "energy_of_bending_the_sheet_alone_eV": 1.22}, "path": {"about": "From above to below, in r²SCAN+rVV10, without the finer mesh. Energies count from the landing from above, and the images' include the smearing's entropy.", "steps": [{"minimum_eV": 0.0, "height_A": 2.09, "nearest_neighbours_A": {"W": [2.69, 2.77, 3.18], "Se": [2.7, 2.75]}}, {"hop": "a copy of another by symmetry", "top_eV": 0.87, "images_height_A": [2.09, 2.2, 2.23, 2.18, 2.04, 1.99, 2.01, 2.04], "images_eV": [0.0, 0.31, 0.58, 0.87, 0.61, 0.83, 0.5, -0.12], "images_cell_moment_muB": [1.0, 1.0, 1.0, 1.0, 1.0, 1.0, 1.0, 1.0], "its_dips_relaxed": [{"minimum_eV": 0.59, "height_A": 2.01, "nearest_neighbours_A": {"Se": [2.67, 2.69], "W": [2.7, 2.75, 3.03]}}]}, {"minimum_eV": -0.12, "height_A": 2.04, "nearest_neighbours_A": {"Se": [2.58, 2.58, 2.67], "W": [2.79, 2.94, 2.96, 3.52]}}, {"hop": "climbed", "top_eV": 0.64, "images_height_A": [2.04, 1.92, 1.79, 1.76, 1.81, 1.76], "images_eV": [-0.12, 0.64, 0.18, 0.26, 0.41, 0.25], "images_cell_moment_muB": [1.0, 1.0, 1.0, 1.0, 1.0, 1.0], "its_dips_relaxed": [{"minimum_eV": 0.18, "height_A": 1.77, "nearest_neighbours_A": {"W": [2.6, 3.09, 3.49, 3.5], "Se": [2.67, 2.7, 2.71]}}]}, {"minimum_eV": 0.25, "height_A": 1.76, "nearest_neighbours_A": {"W": [2.62, 3.13, 3.48], "Se": [2.68, 2.72, 2.75, 3.08]}}, {"hop": "climbed", "top_eV": 0.98, "images_height_A": [1.76, 1.59, 1.07, 0.56, -0.22, -0.46, -1.04, -1.58, -1.76], "images_eV": [0.25, 0.24, 0.74, 0.98, 0.97, 0.98, 0.75, 0.25, 0.25], "images_cell_moment_muB": [1.0, 1.0, 1.0, 1.0, 1.0, 1.0, 1.0, 1.0, 1.0]}, {"minimum_eV": 0.25, "height_A": -1.76, "nearest_neighbours_A": {"W": [2.62, 3.13, 3.48], "Se": [2.68, 2.72, 2.75, 3.08]}}, {"hop": "a copy of another by symmetry", "top_eV": 0.64, "images_height_A": [-1.76, -1.81, -1.76, -1.79, -1.92, -2.04], "images_eV": [0.25, 0.41, 0.26, 0.18, 0.64, -0.12], "images_cell_moment_muB": [1.0, 1.0, 1.0, 1.0, 1.0, 1.0], "its_dips_relaxed": [{"minimum_eV": 0.18, "height_A": -1.77, "nearest_neighbours_A": {"W": [2.6, 3.09, 3.49, 3.5], "Se": [2.67, 2.7, 2.71]}}]}, {"minimum_eV": -0.12, "height_A": -2.04, "nearest_neighbours_A": {"Se": [2.57, 2.58, 2.67], "W": [2.79, 2.95, 2.96]}}, {"hop": "climbed", "top_eV": 0.87, "images_height_A": [-2.04, -2.01, -1.99, -2.04, -2.18, -2.23, -2.2, -2.09], "images_eV": [-0.12, 0.5, 0.83, 0.61, 0.87, 0.58, 0.31, 0.0], "images_cell_moment_muB": [1.0, 1.0, 1.0, 1.0, 1.0, 1.0, 1.0, 1.0], "its_dips_relaxed": [{"minimum_eV": 0.59, "height_A": -2.01, "nearest_neighbours_A": {"Se": [2.67, 2.69], "W": [2.7, 2.75, 3.03]}}]}, {"minimum_eV": 0.0, "height_A": -2.09, "nearest_neighbours_A": {"W": [2.69, 2.77, 3.18], "Se": [2.7, 2.75]}}], "crosses_this_far_from_the_axis_A": 3.1, "higher_paths_tops_eV": [1.19]}, "structures": {"about": "Cartesian positions in Å, from r²SCAN+rVV10, of the guest and of 24 of the sheet's atoms about its way.", "cell": [[14.846, 8.572, 0.0], [-14.846, 8.572, 0.0], [0.0, 0.0, 17.0]], "empty": ["W 2.13 -0.62 0.00", "Se 3.93 -1.40 1.64", "Se 3.93 -1.40 -1.64", "Se -3.95 1.44 1.66", "W 5.68 -0.47 0.00", "W -0.66 -0.38 0.00", "W -2.23 2.23 0.00", "Se -2.43 4.16 1.64", "Se -2.43 4.16 -1.64", "W 0.53 2.15 0.00", "Se 2.18 1.26 1.67", "Se 2.18 1.26 -1.67", "W -0.82 5.17 0.00", "Se 0.76 4.10 1.64", "Se 0.76 4.10 -1.64", "W 3.99 2.30 0.00", "Se 5.69 1.42 1.65", "Se 5.69 1.42 -1.65", "W 2.43 5.15 0.00", "Se 4.08 4.21 1.65", "Se 4.08 4.21 -1.65", "W 0.82 -3.04 0.00", "Se -2.17 -1.25 1.72", "Se -2.17 -1.25 -1.72"], "landing_from_above": ["Sc -0.44 0.83 1.98", "W 2.19 -0.77 0.01", "Se 3.98 -1.43 1.71", "Se 3.96 -1.37 -1.66", "Se -3.91 1.45 1.65", "W 5.68 -0.45 0.04", "W -0.35 -0.84 -0.23", "W -2.26 2.53 0.01", "Se -2.45 4.35 1.69", "Se -2.45 4.33 -1.71", "W 0.26 2.37 -0.12", "Se 2.17 1.31 1.48", "Se 0.97 0.58 -1.84", "W -0.84 5.27 -0.02", "Se 0.74 4.18 1.63", "Se 0.79 4.22 -1.70", "W 4.12 2.37 0.16", "Se 5.77 1.42 1.76", "Se 5.68 1.44 -1.59", "W 2.45 5.18 0.02", "Se 4.10 4.30 1.75", "Se 4.09 4.19 -1.59", "W 0.86 -3.22 -0.01", "Se -2.14 -1.30 1.60", "Se -2.29 -1.39 -1.78"], "deepest_minimum": ["Sc -0.67 2.28 2.09", "W 2.11 -1.04 -0.02", "Se 3.99 -1.39 1.63", "Se 3.96 -1.38 -1.69", "Se -4.14 1.44 1.70", "W 5.69 -0.43 -0.02", "W -1.03 0.22 0.01", "W -2.52 2.26 0.00", "Se -2.43 4.25 1.72", "Se -2.36 4.20 -1.62", "W 1.52 2.34 0.10", "Se 0.95 0.30 1.77", "Se 0.91 0.52 -1.64", "W -0.73 5.15 0.06", "Se 1.01 4.22 1.82", "Se 0.94 4.08 -1.60", "W 4.00 2.56 0.03", "Se 5.66 1.47 1.64", "Se 5.64 1.48 -1.64", "W 2.54 5.24 0.03", "Se 4.20 4.34 1.72", "Se 4.16 4.33 -1.68", "W 1.09 -3.27 -0.03", "Se -2.30 -1.25 1.64", "Se -2.27 -1.22 -1.65"], "top_of_the_path": ["Sc 2.35 1.99 -0.49", "W 2.09 -0.97 -0.07", "Se 3.89 -1.29 1.64", "Se 3.95 -1.30 -1.72", "Se -4.01 1.48 1.68", "W 5.67 -0.34 0.01", "W -0.56 -0.95 -0.03", "W -2.49 2.59 0.00", "Se -2.45 4.37 1.72", "Se -2.47 4.37 -1.72", "W -0.16 2.20 -0.07", "Se 0.75 0.50 1.61", "Se 0.59 0.41 -1.84", "W -0.79 5.19 -0.02", "Se 0.84 3.96 1.55", "Se 0.83 4.03 -1.67", "W 4.67 2.70 0.08", "Se 5.92 1.44 1.80", "Se 5.92 1.48 -1.71", "W 2.59 5.13 0.00", "Se 4.23 4.44 1.80", "Se 4.26 4.39 -1.74", "W 0.90 -3.25 -0.01", "Se -2.30 -1.37 1.71", "Se -2.34 -1.40 -1.71"]}, "run_times": ["relaxation with r²SCAN+rVV10 in our DFT code (3 atoms): 8 s on 8 vCPUs (AMD EPYC).", "starting structures, relaxed by the learned potential PET-MAD-S 1.6 (77 atoms): 65 s on 4 vCPUs (AMD EPYC).", "r²SCAN+rVV10 relaxations in our DFT code, with searches for lower electronic states, 32 runs (77 to 78 atoms): 145 to 1,521 s each on 16 vCPUs (AMD EPYC, Intel Xeon).", "a search for resting places and paths, by the learned potential PET-MAD-S 1.6 (78 atoms): 1,667 s on 8 vCPUs (AMD EPYC).", "r²SCAN+rVV10 climbing elastic band in our DFT code, with a search for lower electronic states at its top, 9 runs (78 atoms): 936 to 4,986 s each on 16 vCPUs (AMD EPYC, Intel Xeon).", "single points in our DFT code, with searches for lower electronic states, by r²SCAN+rVV10, rev-vdW-DF2, RPBE, 5 runs (1 to 78 atoms): 42 to 1,370 s each on 16 vCPUs (AMD EPYC, AMD EPYC 9755, Intel Xeon).", "HSE06+rVV10 single point in our DFT code, started from r²SCAN+rVV10's, with searches for lower electronic states, 3 runs (78 atoms): 36 to 48 s each on one H100.", "single points in our DFT code, with searches for lower electronic states, by r²SCAN+rVV10 (77 atoms): 426 s on 16 vCPUs (AMD EPYC).", "HSE06+rVV10 single point in our DFT code, started from r²SCAN+rVV10's, with searches for lower electronic states, 2 runs (1 to 77 atoms): 17 to 48 s each on one H200.", "r²SCAN+rVV10 relaxation of the solid metal in our DFT code (2 atoms): 19 s on 8 vCPUs (AMD EPYC)."]}